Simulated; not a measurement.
{"formula": "KLiHfO3", "space_group": "Cmcm", "property": "band gap", "method": {"name": "HSE06, without phonons or spin–orbit coupling, but for the values that name the coupling", "program": "dft", "known_error": "In our tests on crystals other than halides to which it gave 4 to 6 eV, HSE06 missed 14 measured band gaps by 0.4 eV on average, nearly always too narrow, and 28 edges of absorption by as much, either way."}, "notes": ["HSE06's band edges were sought on its k-mesh, at points where the ground state's bands lie at or near their edges, and where its own levels pointed to a narrower gap. So a place that symmetry doesn't fix is usually taken from those bands, and is only rough.", "The change that spin–orbit coupling makes to the gap is from HSE06 made self-consistent with it.", "Coordinates of k are in the reciprocal axes of the conventional cell."], "values": {"band_gap_eV": 5.81, "gap_type": "indirect", "valence_top_at": "near k = (0.17, 0, 0.33)", "conduction_bottom_at": "zone-boundary point k = (0.5, 0.5, 0)", "least_direct_gap_eV": 6.17, "least_direct_gap_at": "near k = (0.44, 1, 0)", "band_gap_with_spin_orbit_eV": 5.8, "least_direct_gap_with_spin_orbit_eV": 6.15}, "structure": {"cell": {"a": 3.241, "b": 11.891, "c": 8.331}, "sites": [["K", "4c", 0, 0.2742, 0.25], ["Li", "4c", 0, 0.5552, 0.25], ["Hf", "4a", 0, 0, 0], ["O", "4c", 0, 0.9701, 0.25], ["O", "8f", 0, 0.3905, 0.5424]], "relaxed_in": "r²SCAN", "starting_structure": "a calculated one from the Alexandria database"}, "ground_state": {"method": "r²SCAN", "program": "dft", "energy_above_hull_meV_per_atom": 24, "band_gap_eV": 4.69, "band_gap_with_spin_orbit_eV": 4.68, "magnetic_order": "none"}, "run_times": {"this_property": ["HSE06 single point with band energies, 2 runs (12 atoms): 12 s (24 k-points, bands at 3 k-points) and 16 s (48 k-points, bands at 2 k-points) on 16 vCPUs (Intel Xeon).", "HSE06+SOC single point with band energies (12 atoms, 24 k-points, bands at 3 k-points): 86 s on 16 vCPUs (Intel Xeon).", "Together these used 30 vCPU-minutes."]}}